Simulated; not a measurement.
{"formula": "CrPd6Au", "space_group": "P4/mmm", "property": "plasma frequency and Fermi velocity", "method": {"name": "r²SCAN", "program": "The DFT code and BoltzTraP2 26.3.1", "known_error": "In our tests on 28 metals, its plasma frequencies missed the measured ones by 13% in the median and were mostly too high, most of all in the magnets Fe and FeSn, at 1.7 and 2.6 times the measured."}, "notes": ["BoltzTraP2 interpolated the bands from 10736 irreducible k-points. The sums over the Fermi surface are at 300 K, without spin–orbit coupling. The plasma frequency is Drude's, unscreened. All electrons are taken to have one mean free path λ, which isn't calculated. Correlations that make electrons heavier are left out.", "These are the figures of the magnetic order that is given, and can change much with that order.", "The remaining notes are on the crystal's structure and ground state.", "r²SCAN can give a metal moments that are too large, or that the real one lacks, and can choose the wrong order."], "structure": {"cell": {"a": 3.926, "c": 7.845}, "sites": [["Cr", "1a", 0, 0, 0], ["Pd", "1c", 0.5, 0.5, 0], ["Pd", "1d", 0.5, 0.5, 0.5], ["Pd", "4i", 0, 0.5, 0.2409], ["Au", "1b", 0, 0, 0.5]], "relaxed_in": "r²SCAN", "starting_structure": "a calculated one from the Alexandria database"}, "values": {"plasma_frequency_eV": 3.58, "rms_fermi_velocity_1e5_m_per_s": 2.6, "resistivity_times_mean_free_path_1e-16_ohm_m2": 11.9, "lowest_plasma_frequency_eV": 2.72, "highest_plasma_frequency_eV": 3.94, "resistivity_times_mean_free_path_along_best_axis_1e-16_ohm_m2": 10.6, "resistivity_times_mean_free_path_along_worst_axis_1e-16_ohm_m2": 16.2}, "ground_state": {"method": "r²SCAN", "program": "dft", "energy_above_hull_meV_per_atom": 0, "magnetic_order": "antiferromagnetic"}, "notes_on_the_results": {"notes": ["The plasma frequency is 3.94 eV in the ab plane and 2.72 along c, with a root mean square of 3.58. On their own k-mesh, these sums have 1.09 states per eV and atom at the Fermi level.", "The resistivity times λ is 10.6 × 10⁻¹⁶ Ω m² in the ab plane and 16.2 along c, with a harmonic mean of 11.9."]}, "run_times": {"this_property": ["r²SCAN single point with band energies, 78 runs (16 atoms, 392 k-points, spin-polarised): from 24 s (bands at 38 k-points) to 99 s (bands at 275 k-points) on 16 vCPUs (AMD EPYC), summing to 81 min.", "BoltzTraP2, band interpolation and Boltzmann transport, 5 runs (16 atoms): from 7 s (32 bands, 38 irreducible k-points) to 32 s (34 bands, 1,391 irreducible k-points) on 4 vCPUs (AMD EPYC), summing to 72 s.", "BoltzTraP2, band interpolation and Boltzmann transport, 2 runs (16 atoms, 34 bands): 1.7 min (3,919 irreducible k-points) and 12 min (10,736 irreducible k-points) on 32 vCPUs.", "Together these used 29 vCPU-hours."]}}